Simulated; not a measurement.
{"formula": "Ti5ZnAl2", "space_group": "I4/mmm", "property": "optical response and colour of a metal", "method": {"name": "r²SCAN", "program": "dft", "known_error": "In our tests on 21 metals, its reflectance near 633 nm missed the measured one by 4 percentage points in the median, but by 19 to 28 in copper, TiN and AuAl₂, and in an earlier test by 38 in VN."}, "notes": ["The spectrum is that of independent particles, without local fields or spin–orbit coupling. The free electrons' damping isn't calculated, but taken as 0.1 eV. The transitions between bands are smeared by 0.1 eV, and their lifetimes, which would smooth peaks and dips, are left out.", "A reflectance is a flat surface's at normal incidence, and the colour is that of its mirror reflection in daylight. They and ε are means over polarisations. The film is free-standing and has that mean ε, and the sunlight is AM1.5G. The sphere is far smaller than the wavelength, and a value for a range is a mean over photon energy.", "These are the figures of the magnetic order that is given, and can change much with that order. The plasma energy and colour can be far off if the moments are false.", "The lowest plasmon is taken as the first energy at which ε₁ rises through zero with an ε₂ under 2, or under 5 if that zero is sharp. The strongest peak of energy loss can lie far higher. Over 8 eV ε₁ often grazes zero, so the plasmon can be many eV wide, and another zero could have counted. Its energy hasn't been tested against measurement."], "caution": "The crystal's structure or ground state is in some doubt; see the notes after the results.", "structure": {"cell": {"a": 4.005, "c": 16.051}, "sites": [["Ti", "2a", 0, 0, 0], ["Ti", "8g", 0, 0.5, 0.1263], ["Zn", "2b", 0, 0, 0.5], ["Al", "4e", 0, 0, 0.2493]], "relaxed_in": "r²SCAN", "starting_structure": "a calculated one from the Alexandria database"}, "values": {"unscreened_plasma_energy_of_free_electrons_eV": 3.03, "least_unscreened_plasma_energy_over_polarisations_eV": 2.35, "polarisation_of_plasmon_and_onset": "across c", "lowest_plasmon_eV": 16.12, "interband_onset_eV": null, "reflectance_percent": {"450 nm": 54, "550 nm": 51, "633 nm": 55, "650 nm": 56}, "permittivity_at_633_nm": {"ε1": -2.2, "ε2": 18}, "interband_ε2": {"0.5 eV": 62, "0.75 eV": 67, "1 eV": 48, "1.25 eV": 40, "1.5 eV": 27, "2 eV": 17, "3 eV": 15, "5 eV": 7.0}, "plasmonic_quality_−ε1/ε2_at_633_nm": 0.12, "colour_CIELAB": {"L*": 77, "a*": 1, "b*": -2, "C*": 2}, "sunlight_absorbed_by_an_opaque_piece_percent": 40, "daylight_through_a_10_nm_film_percent": 24, "width_of_hyperbolic_range_eV": 0.0, "absorption_of_a_small_sphere_in_water_um2_per_um3": {"400 to 700 nm": 15, "700 to 1350 nm": 4.6}, "mean_interband_ε2_from_800_to_2500_nm": 49}, "ground_state": {"method": "r²SCAN", "program": "dft", "energy_above_hull_meV_per_atom": 53, "magnetic_order": "ferrimagnetic", "kind_of_order_is_decided_in_this_method": false}, "notes_on_the_results": {"notes": ["The free electrons' plasma energy is 3.03 eV (3.3 across c and 2.3 along c). The plasmon is given for light polarised across c, where the crystal conducts best. That polarisation's ε₁ first rises through zero at 0.47 eV, but with an ε₂ of 68 that is too damped to count as a plasmon. The lowest zero that is sharp, or has little loss, is the plasmon at 16.12 eV.", "Up to 8 eV, the mean ε₂ of the transitions between bands has a local peak of 8.6 at 6.9 eV. For light polarised across c, the ε₂ of the transitions between bands is already over 1 at 0.3 eV, the lowest energy that is looked at, so no onset is given. A clear window, in which it stays under 1 just above the plasmon, is looked for only where the plasmon lies under 5 eV.", "At 633 nm, depending on the polarisation, it reflects 54% across c and 56% along c, a contrast of 2 points.", "The absorption of a small sphere of it in water has no strong, clear peak between 0.5 and 5 eV, but rises to 70 μm² per μm³ by 5 eV. The sphere's plasmon needs ε₁ near −3.5 and a small ε₂.", "From 5.19 eV to 5.88 eV, ε₁ is negative for one polarisation and positive for another, and that is the widest of several such stretches. But to count as hyperbolic it has to be larger in size than ε₂ in both, and no such range is 0.05 eV wide. Within that stretch it comes nearest at 5.72 eV, where ε is 1.4 + 8.0i across c and −1.6 + 6.4i along c.", "The remaining notes are on the crystal's structure and ground state.", "The magnetic order is undecided, since the lowest states are too close to rank with confidence. DFT often gives a metal weak moments that the real one lacks, so this one's may not be real."]}, "run_times": {"this_property": ["r²SCAN single point with independent-particle optics (8 atoms, 784 k-points, 392-point k-mesh for the optics, 106 bands, k·p interpolation between the k-points, spin-polarised): 2.1 min on 4 vCPUs (AMD EPYC)."]}}